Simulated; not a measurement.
{"formula": "Rb2CuCl4", "space_group": "Cmce", "property": "the elastic constants, and the bulk, shear and Young's moduli", "method": {"name": "small strains, starting from the crystal as relaxed in AM05", "program": "VASP 6.6.1", "run_in": "AM05", "as_run": ["VASP strained the relaxed crystal, in AM05."], "in_general": "The cell is strained slightly along each independent direction, its atoms are relaxed, and the elastic constants are read from the stresses, in the ground state's own method and magnetic order. The moduli are Hill's means for a dense polycrystal at 0 K. They say how a perfect crystal gives at first, and nothing of when it yields or breaks. Our DFT code, VASP or ABINIT gives the forces and stresses, and our own scripts fit the constants to them. Outside our DFT code they also relax the atoms, and they correct VASP's stress for its cutoff."}, "notes": ["VASP strained the relaxed crystal, in AM05."], "values": {"bulk_modulus_in_GPa": 13, "shear_modulus_in_GPa": 7, "Young's_modulus_in_GPa": 18}, "structure": {"cell": {"a": 15.65, "b": 7.221, "c": 7.223}, "sites": [["Rb", "8d", 0.3629, 0, 0], ["Cu", "4a", 0, 0, 0], ["Cl", "8d", 0.1489, 0, 0], ["Cl", "8f", 0, 0.2219, 0.2218]], "relaxed_in": "AM05", "starting_structure": "a measured one from the Crystallography Open Database"}, "notes_on_the_results": {"notes": ["Elastic constants in GPa (atoms relaxed under strains of about 1%, x along a and y in the plane of a and b): C₁₁ = 31.4, C₁₂ = 8.1, C₁₃ = 8.2, C₂₂ = 19.9, C₂₃ = 6.3, C₃₃ = 20.3, C₄₄ = 10.6, C₅₅ = 5.5, C₆₆ = 5.4.", "A polycrystal, by Hill's mean: bulk modulus 12.6 GPa, shear modulus 7.3 GPa, Young's modulus 18.3 GPa, Poisson's ratio 0.26."]}, "run_times": {"this_calculation": ["The learned potential PET-OMat, finite-difference Hessian to precondition DFT's relaxation, 7 runs (14 atoms): 13 to 14 s each on 4 vCPUs (AMD EPYC), summing to 92 s.", "VASP, AM05 relaxation in a fixed cell for the elastic constants, 7 runs (14 atoms, 8×8×8 k-mesh, spin-polarised): from 25 min (2 steps) to 78 min (3 steps) on 16 vCPUs, summing to 6.9 h.", "Together these used 111 vCPU-hours."]}}